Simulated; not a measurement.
{"formula": "Cu3TaS4", "space_group": "P-43m", "property": "point defect", "of": {"defect": "N on S's site"}, "method": {"name": "HSE06 supercell at one k-point, with the atoms held where r²SCAN left them after a search in PBEsol, and corrected for its size", "program": "VASP 6.6.1, with our DFT code for the band gap and the permittivities, and pydefect 0.10.1 for the correction"}, "notes": ["Charges from +1 to −1 were calculated, in a supercell of 48 atoms whose images lie 9.5 Å apart. There, at one mean-value k-point, away from Γ, VASP relaxed nine defect structures with PBEsol, and then, with r²SCAN, the best at each charge that the defect held. A relaxation stops, often at its first step in the second functional, once it is predicted to gain under 4 meV more in the first or 8 meV in the second, and that gain is counted. One that runs out of steps may have up to 50 meV left. The size correction (after Kumagai and Oba) uses a static permittivity of 6.1.", "Only the nearest neighbours are listed, so longer bonds may be left out.", "The remaining notes are on the crystal's structure and ground state.", "r²SCAN puts Cu's and Ag's filled d levels too high, so such a compound's gap is typically 0.6 to 1.1 eV too narrow, and can close."], "caution": "Some of these results are doubtful; see the notes after them.", "structure": {"cell": {"a": 5.493}, "sites": [["Cu", "3c", 0, 0.5, 0.5], ["Ta", "1b", 0.5, 0.5, 0.5], ["S", "4e", 0.2576, 0.2576, 0.2576]], "relaxed_in": "r²SCAN", "starting_structure": "a calculated one from the Materials Project"}, "values": {"host_band_gap_eV": 2.92, "stable_charges": [0, -1], "transition_levels": [{"charges": "0/-1", "above_valence_band_eV": 0.75, "below_conduction_band_eV": 2.17}]}, "ground_state": {"method": "r²SCAN", "program": "our DFT code", "energy_above_hull_meV_per_atom": 0, "magnetic_order": "none"}, "notes_on_the_results": {"notes": ["VASP then ran HSE06 on three of the defect's structures and on the perfect cell, with the atoms held. Those are the states that were stable in r²SCAN or might become so, and the hybrid hasn't tested any other charge. The valence-band top is the perfect cell's highest level, moved by r²SCAN's step from its k-point to the true top, and the gap of 2.9 eV is HSE06's by our DFT code. These values leave out spin–orbit coupling, which narrows the ground state's gap by 0.05 eV.", "As the Fermi level rises through the gap, the defect's charge goes from 0 to −1. (0/−1) lies 0.75 eV above the valence-band top and 2.17 eV below the conduction-band bottom. No positive state was found to be stable in the gap (though the crossing (+1/0) lies only 0.01 eV inside the valence band).", "Counting from the valence-band top, the study from r²SCAN's energies, in the same gap, has (0/−1) at 1.11 eV. Not all of that study's levels are settled.", "At a charge of −1, it has 1 Ta at 1.88 Å and 3 Cu at 2.03 Å, where S had 1 Ta at 2.31 Å and 3 Cu at 2.36 Å, and lies 0.4 Å off the site. At a charge of 0, with one unpaired electron and 57% of the atoms' spin on two Cu, one N and one S, it has 1 Ta at 1.89 Å and 3 Cu at 2.00 to 2.03 Å, where S had 1 Ta at 2.31 Å and 3 Cu at 2.36 Å, and lies 0.5 Å off the site.", "At a charge of −1, HSE06 leaves a force of 0.7 eV/Å, net of any in the perfect cell, on an atom, so that state might gain up to some tenths of an eV by relaxing.", "HSE06 often makes so wide a gap too narrow, by a few tenths of an eV or, in the widest, by over 2 eV, so levels may lie further from one edge or both than is given, and one just inside the true gap may be missed."], "on_the_method": {"known_error": "Only two deep acceptors' levels were checked, which were 0.06 and 0.13 eV deeper than measured."}}, "run_times": {"this_property": ["Our DFT code, r²SCAN single point (8 atoms, 54 k-points): 5 s on 4 vCPUs (AMD EPYC 9R45).", "Our DFT code, HSE06 single point with band energies (8 atoms, 54 k-points, bands at 4 k-points): 18 s on 16 vCPUs (AMD EPYC).", "Our DFT code, r²SCAN single point with band energies (8 atoms, 108 k-points, bands at 4 k-points): 3 s on 4 vCPUs (AMD EPYC).", "Our DFT code, r²SCAN DFPT Γ-point phonons, permittivity and Born charges with their ground state (8 atoms, 5×5×5 k-mesh, further k-points of its own for the field's response): 19 s on 16 vCPUs (AMD EPYC).", "pydefect, finite-size charge corrections, 16 runs: 2 to 3 s each on 4 vCPUs (Intel Xeon), summing to 33 s.", "Its runs, timed or not, include those on the perfect crystal, and the semilocal search for the defect's structures."]}}